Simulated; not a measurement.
{"material": "Al0.83Sc0.17N with In on 8.33% of the cation sites, stress-free", "wanted": "its permittivity, stiffness and piezoelectric constants", "series": ["Wurtzites with 4 In on cation sites, in a cell of 48 formula units, stress-free: the host changes", "Al0.83Sc0.17N with 4 X on cation sites, in a cell of 48 formula units, stress-free: the element X changes", "Al0.83Sc0.17N with n In on cation sites, in a cell of 48 formula units, stress-free: the number n changes"], "method": "Plane-wave PAW DFT in our DFT code, at 0 K, in a neutral periodic cell of 48 formula units, Al36Sc8In4N48, with a smooth cutoff centred at 570 eV (510 in HSE06). Structures were searched with the learned potential PET-MAD, and relaxed on the forces of r²SCAN+rVV10. The cations are in one fixed quasi-random arrangement. The cell's a and c are relaxed, and it keeps its hexagonal shape. Values in r²SCAN, PBEsol, LDA and HSE06 are each relaxed again in that functional, on its own lattice. Gaps are between the last filled and the first empty level on four k-points that include Γ, after a search for lower electronic states. Optical permittivities and Born charges are by perturbation theory, on k-points that our DFT code refines. The ions' harmonic response, the stiffness and the Berry phases are by finite differences on the k-point (¼, ¼, ¼), and in HSE06 on those four points.", "definitions": "Permittivities are relative and at fixed strain, stiffnesses are at fixed field, and piezoelectric constants are the proper ones. All are those of one domain, with no part from moving walls, hopping defects or a change of phase. Axis 3 is c, from a cation to the anion that it bonds along c, and the tensors are averaged about it. d33f = e33/C33 and e31f = e31 − e33·C13/C33 are a clamped film's, kt² = e33²/(e33² + ε₀·ε33·C33), and the sound speed is the longitudinal one at open circuit. The effective polar frequency is that at which one vibration with all the Born charges' strength would give the ions' part of the permittivity. The shifts are means along axis 3, for a field or a strain along it, and linearity is tested only there. Coordinations are Hoppe's effective ones.", "known_errors": ["Mean errors of r²SCAN+rVV10 against measurements at room temperature, with marks that were set beforehand: undoped wurtzites' stiffness, 5% on 15 values (mark 10%); undoped wurtzites' piezoelectric constants, 17% on 6 values (mark 20%); undoped wurtzites' static permittivity, 8% on 5 values (mark 15%); AlScN's stiffness, 5% on 14 values (mark 10%) and 8% on 6 changes with doping (mark 50%); AlScN's piezoelectric constants e, 10% on 11 values (mark 20%) and 22% on 2 changes with doping (mark 50%); AlScN's piezoelectric constants d, 13% on 7 values (mark 30%); d33 in wurtzite alloys other than AlScN, 57% on 4 values (mark 30%), which misses; their gain in d33, 37% on 6 changes with doping (mark 50%); AlN alloys' coupling, 36% on 7 values (mark 30%) and 65% on 2 changes with doping (mark 50%), which misses; AlN alloys' sound speed, 6% on 5 values (mark 7%) and 20% on 3 changes with doping (mark 50%); AlN alloys' static permittivity, 19% on 8 values (mark 20%); wurtzites' optical permittivity, 12% on 11 values (mark 10%) and 37% on 5 changes with doping (mark 50%), which misses.", "For AlN and its alloys alone, the sizes were off by these amounts: static permittivity −35 to +15% (9 values); constants e −13 to +24% (14 values); constants d −22 to +28% (9 values); coupling −4 to +94% (7 values); stiffness −16 to +14% (19 values); optical permittivity −6 to −3% (3 values).", "Most alloys' measured values are films' or resonators', and laboratories differ by up to about half, so that error may not all be the method's. Strained films, GaN's piezoelectric constants and hosts other than AlN, GaN and ZnO weren't checked against measurements.", "Against denser k-meshes, in three alloys, the semilocal permittivities, stiffnesses and e33 moved by 0.2% at most, and the shears' e by under 2%.", "In 8 polar cells VASP, along our DFT code's patterns of shifts, differed on average by 12.6% in the ions' part of ε33, 1.2% in e33 and 0.3% in C33.", "In 12 nitride alloys, the standard deviation between two or three quasi-random arrangements was 0 to 8% in e33, 1 to 12% in d33f and 0 to 5% in ε33."], "phases": {"wurtzite": {"static_permittivity_33": {"r²SCAN+rVV10": 11.14, "r²SCAN": 11.18, "PBEsol": 11.86, "LDA": 11.58, "HSE06": 11.02}, "static_permittivity_11": {"r²SCAN+rVV10": 8.92, "r²SCAN": 8.96, "PBEsol": 9.48, "LDA": 9.26, "HSE06": 8.78}, "optical_permittivity_33": {"r²SCAN+rVV10": 5.0, "r²SCAN": 4.99, "PBEsol": 5.47, "LDA": 5.38, "HSE06": 4.81}, "optical_permittivity_11": {"r²SCAN+rVV10": 4.78, "r²SCAN": 4.76, "PBEsol": 5.19, "LDA": 5.12, "HSE06": 4.6}, "e33_C_per_m2": {"r²SCAN+rVV10": 1.84, "r²SCAN": 1.78, "PBEsol": 1.89, "LDA": 1.98, "HSE06": 1.84}, "e31_C_per_m2": {"r²SCAN+rVV10": -0.67, "r²SCAN": -0.64, "PBEsol": -0.68, "LDA": -0.71, "HSE06": -0.65}, "e15_C_per_m2": {"r²SCAN+rVV10": -0.32, "r²SCAN": -0.3, "PBEsol": -0.33, "LDA": -0.35, "HSE06": -0.31}, "d33_pm_per_V": {"r²SCAN+rVV10": 9.9, "r²SCAN": 9.4, "PBEsol": 11.4, "LDA": 11.6, "HSE06": 9.9}, "d31_pm_per_V": {"r²SCAN+rVV10": -3.9, "r²SCAN": -3.7, "PBEsol": -4.5, "LDA": -4.6, "HSE06": -3.9}, "d15_pm_per_V": {"r²SCAN+rVV10": -3.1, "r²SCAN": -3.0, "PBEsol": -3.6, "LDA": -3.6, "HSE06": -3.0}, "d33f_pm_per_V": {"r²SCAN+rVV10": 6.49, "r²SCAN": 6.25, "PBEsol": 7.24, "LDA": 7.29, "HSE06": 6.52}, "e31f_C_per_m2": {"r²SCAN+rVV10": -1.46, "r²SCAN": -1.38, "PBEsol": -1.55, "LDA": -1.65, "HSE06": -1.45}, "thickness_coupling_kt2_percent": {"r²SCAN+rVV10": 10.8, "r²SCAN": 10.1, "PBEsol": 11.6, "LDA": 12.4, "HSE06": 11.0}, "C33_GPa": {"r²SCAN+rVV10": 284, "r²SCAN": 284, "PBEsol": 262, "LDA": 272, "HSE06": 283}, "C11_GPa": {"r²SCAN+rVV10": 333, "r²SCAN": 332, "PBEsol": 312, "LDA": 327, "HSE06": 335}, "C12_GPa": {"r²SCAN+rVV10": 144, "r²SCAN": 140, "PBEsol": 139, "LDA": 148, "HSE06": 143}, "C13_GPa": {"r²SCAN+rVV10": 122, "r²SCAN": 120, "PBEsol": 120, "LDA": 128, "HSE06": 122}, "C44_GPa": {"r²SCAN+rVV10": 101, "r²SCAN": 101, "PBEsol": 92, "LDA": 96, "HSE06": 102}, "sound_speed_along_c_km_per_s": {"r²SCAN+rVV10": 9.2, "r²SCAN": 9.19, "PBEsol": 8.89, "LDA": 8.99, "HSE06": 9.19}, "gap_eV": {"r²SCAN+rVV10": 3.74, "r²SCAN": 3.75, "PBEsol": 3.18, "LDA": 3.38, "HSE06": 4.52}, "lattice_constants_A": {"r²SCAN+rVV10": [3.212, 5.069], "r²SCAN": [3.217, 5.079], "PBEsol": [3.218, 5.072], "LDA": [3.192, 5.028], "HSE06": [3.214, 5.067]}, "what_explains_them_in_r²SCAN+rVV10": {"c_over_a": 1.578, "mean_u": 0.3859, "least_and_most_buckling_of_a_column_A": [0.38, 0.68], "volume_per_cation_site_A3": 22.65, "density_g_per_cm3": 3.761, "by_element": {"Al": {"coordination": 4.0, "bond_A": 1.903, "bader_charge_e": 2.49, "born_charge_11_33_e": [2.6, 2.72], "shift_against_N_pm_per_MV_per_cm": 0.23, "shift_against_N_pm_per_percent_of_strain": 0.87}, "In": {"coordination": 4.0, "bond_A": 2.115, "bader_charge_e": 1.54, "born_charge_11_33_e": [2.61, 2.88], "shift_against_N_pm_per_MV_per_cm": 0.31, "shift_against_N_pm_per_percent_of_strain": 1.59}, "Sc": {"coordination": 4.0, "bond_A": 2.07, "bader_charge_e": 1.89, "born_charge_11_33_e": [2.98, 3.25], "shift_against_N_pm_per_MV_per_cm": 0.4, "shift_against_N_pm_per_percent_of_strain": 2.3}, "N": {"coordination": 3.8, "bond_A": 1.932, "bader_charge_e": -2.31, "born_charge_11_33_e": [-2.66, -2.82]}}, "largest_shear_stress_that_the_held_shape_leaves_GPa": 0.6, "effective_polar_frequency_11_33_per_cm": [621, 539], "ions'_part_of_the_permittivity_33": {"linear": 6.13, "between fields of ±1 MV/cm": 6.13}, "with_the_ions_clamped": {"e33_C_per_m2": -0.54, "C33_GPa": 405}, "ions'_part_of_e33_C_per_m2": {"linear": 2.38, "between strains of ±0.5%": 2.38}}}}, "changes": {"from": "AlN with Sc on 16.7% of the cation sites, stress-free", "the wurtzite phase's static permittivity along c": {"r²SCAN+rVV10": 0.22, "r²SCAN": 0.24, "PBEsol": 0.2, "LDA": 0.17, "HSE06": 0.16, "methods_agree_on_the_sign": "yes"}, "the wurtzite phase's e33, in C/m²": {"r²SCAN+rVV10": -0.15, "r²SCAN": -0.14, "PBEsol": -0.19, "LDA": -0.2, "HSE06": -0.17, "methods_agree_on_the_sign": "yes"}, "the wurtzite phase's d33 with its plane clamped, in pm/V": {"r²SCAN+rVV10": -0.49, "r²SCAN": -0.46, "PBEsol": -0.75, "LDA": -0.81, "HSE06": -0.59, "methods_agree_on_the_sign": "yes"}, "the wurtzite phase's thickness coupling kt², in %": {"r²SCAN+rVV10": -1.8, "r²SCAN": -1.7, "PBEsol": -2.2, "LDA": -2.5, "HSE06": -1.9, "methods_agree_on_the_sign": "yes"}, "the wurtzite phase's C33, in GPa": {"r²SCAN+rVV10": -1, "r²SCAN": -3, "PBEsol": 2, "LDA": 3, "HSE06": 0, "methods_agree_on_the_sign": "no"}}, "r²SCAN+rVV10_structure_of_the_wurtzite_phase": {"cell_A": [[9.637, 0.0, 0.0], [0.0, 11.128, 0.0], [0.0, 0.0, 10.139]], "fractional_positions": {"Al": "0.0039 0.0001 0.0003; 0.1653 0.2451 0.0048; 0.9996 0.1611 0.2506; 0.1641 0.4052 0.2520; 0.9957 0.9987 0.4997; 0.1611 0.2451 0.4965; 0.9999 0.1572 0.7496; 0.0080 0.5007 0.0051; 0.1645 0.7550 0.9969; 0.1628 0.9245 0.2484; 0.9970 0.5003 0.5034; 0.1608 0.7564 0.5065; 0.9982 0.6739 0.7511; 0.1631 0.9206 0.7524; 0.3287 0.0000 0.0020; 0.4967 0.2472 0.0026; 0.3329 0.1693 0.2483; 0.5013 0.4048 0.2574; 0.5035 0.2436 0.4987; 0.3330 0.1571 0.7519; 0.3295 0.4936 0.0162; 0.4970 0.7575 0.9988; 0.5026 0.9245 0.2508; 0.5054 0.7563 0.5035; 0.4990 0.9199 0.7497; 0.8372 0.2440 0.0025; 0.6665 0.1624 0.2530; 0.6715 0.9986 0.5017; 0.8338 0.2439 0.4998; 0.6666 0.1610 0.7473; 0.8392 0.7572 0.9933; 0.8342 0.9242 0.2515; 0.6702 0.5023 0.5028; 0.8338 0.7527 0.5088; 0.6699 0.6793 0.7472; 0.8383 0.9179 0.7480", "In": "0.1676 0.4085 0.7530; 0.0006 0.6733 0.2523; 0.8351 0.4126 0.7491; 0.6621 0.5038 0.9972", "Sc": "0.3318 0.0004 0.4922; 0.5004 0.4090 0.7429; 0.3326 0.6738 0.2387; 0.3315 0.4996 0.4802; 0.3345 0.6721 0.7491; 0.6678 0.0003 0.9929; 0.8349 0.4095 0.2488; 0.6665 0.6757 0.2503", "N": "0.9994 0.0021 0.1893; 0.1635 0.2428 0.1923; 0.9974 0.1618 0.4389; 0.1469 0.4069 0.4395; 0.0000 0.9980 0.6882; 0.1660 0.2278 0.6848; 0.0020 0.1642 0.9396; 0.1681 0.4120 0.9626; 0.0141 0.4940 0.1885; 0.1680 0.7714 0.1792; 0.9982 0.6674 0.4605; 0.1503 0.9138 0.4353; 0.0038 0.5168 0.6867; 0.1547 0.7612 0.6941; 0.0014 0.6655 0.9423; 0.1663 0.9195 0.9409; 0.3329 0.0045 0.1968; 0.5022 0.2439 0.1921; 0.3325 0.1805 0.4342; 0.5171 0.4066 0.4465; 0.3311 0.9953 0.6978; 0.4986 0.2282 0.6850; 0.3312 0.1644 0.9435; 0.4792 0.4078 0.9481; 0.3334 0.4829 0.2096; 0.5007 0.7696 0.1826; 0.3325 0.6868 0.4496; 0.5148 0.9153 0.4382; 0.3375 0.5030 0.6800; 0.5116 0.7620 0.6893; 0.3325 0.6616 0.9639; 0.4844 0.9159 0.9366; 0.6674 0.0024 0.1983; 0.8329 0.2317 0.1895; 0.6688 0.1626 0.4420; 0.8334 0.4137 0.4581; 0.6690 0.9971 0.6962; 0.8346 0.2301 0.6862; 0.6662 0.1809 0.9350; 0.8513 0.4088 0.9617; 0.6531 0.4965 0.2069; 0.8312 0.7699 0.1777; 0.6694 0.6690 0.4551; 0.8336 0.9156 0.4427; 0.6631 0.5181 0.6910; 0.8357 0.7557 0.6952; 0.6667 0.6882 0.9366; 0.8498 0.9167 0.9335"}}, "run_times": ["one phase's search with PET-MAD, and its r²SCAN+rVV10 relaxations in our DFT code, 2 runs (96 atoms): 147 to 186 s each on 8 vCPUs (AMD EPYC).", "r²SCAN+rVV10 relaxations and responses to fields and strains, for 1 phase, in our DFT code (96 atoms): 80 s on one H200.", "the phases relaxed again in r²SCAN, in our DFT code, with steps from PET-MAD (96 atoms): 42 s on 8 vCPUs (AMD EPYC).", "r²SCAN relaxations and responses to fields and strains, for 1 phase, in our DFT code (96 atoms): 40 s on one H100.", "the phases relaxed again in PBEsol, in our DFT code, with steps from PET-MAD (96 atoms): 54 s on 8 vCPUs (AMD EPYC).", "PBEsol relaxations and responses to fields and strains, for 1 phase, in our DFT code (96 atoms): 34 s on one H200.", "the phases relaxed again in LDA, in our DFT code, with steps from PET-MAD (96 atoms): 49 s on 8 vCPUs (AMD EPYC).", "LDA relaxations and responses to fields and strains, for 1 phase, in our DFT code (96 atoms): 28 s on one H200.", "HSE06 relaxations and responses to fields and strains, for 1 phase, in our DFT code (96 atoms): 147 s on one H100."]}